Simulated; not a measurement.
{"material": "amorphous Al₄₂Si₄₀Ta₁₈ oxynitride with 21% N", "family": "silicate, aluminate and oxynitride glasses", "design": {"Al": 42, "Mg": 0, "Sr": 0, "La": 0, "Y": 0, "Sc": 0, "Ta": 18, "Ti": 0, "nitrogen": 21}, "nominal_atomic_percent": {"Al": 15.55, "Si": 14.81, "Ta": 6.66, "O": 49.76, "N": 13.23}, "method": "A learned potential (a NEP fitted to r²SCAN) cooled 16 melts of about 401 atoms from 3645 K at 7 K/ps in LAMMPS. Anions were kept from pairing in the melts, and any percentage of N in the name is of the anions. The densities and neighbours are the potential's, at 300 K, over the 16 that stayed amorphous. The mean coordination counts the anions around a cation, which lie within 2.4 Å of Al, 2.1 Å of Si and 2.6 Å of Ta, or 0.1 Å more for nitrogen. The neighbours are counted in the same way. The rest are means over small cells, which the potential quenched faster. r²SCAN in the DFT code relaxed the atoms without spin, in a cell whose volume the potential had set, and HSE06 was run on the result. A gap lies between a cell's highest filled and lowest empty levels at Γ, so tail and defect states count. The formation energy is from the elements' crystals and O₂ and N₂ molecules, with no correction. The quench is many orders of magnitude faster than any real melt's, and the glass has no hydrogen or pores, so a deposited film may be denser or lighter. This composition may crystallise, unmix or lose nitrogen when it is really melted.", "check_against_measurements": {"summary": "This method's density was compared with 56 measurements on bulk silicate, aluminate and oxynitride glasses, of which 23 were new after the potential's last refit. It was 4% low on average and 11% low at worst, in the only glass with Ta, and a change between two glasses was off by 3.7% (root mean square). Only one glass had Ti, and every one with nitrogen also had Mg, Sr, Sc, Y or La. The number density is the same quantity over the known mean mass, so it has the same errors. No deposited film was compared, and nor was any gap, formation energy or coordination number.", "properties": {"density": {"bar": "met", "least_change_taken_as_resolved": "8%"}, "number density": {"bar": "met", "least_change_taken_as_resolved": "8%"}}}, "density_g_per_cm3": {"mean": 3.801, "standard_error": 0.015}, "atoms_per_nm3": {"mean": 75.744, "standard_error": 0.284}, "mean_coordination": {"mean": 4.311, "standard_error": 0.01}, "formation_energy_ev_per_atom": {"mean": -2.532, "standard_error": 0.016}, "r2scan_gap_ev": {"mean": 2.937, "standard_error": 0.084}, "hse06_gap_ev": {"mean": 3.906, "standard_error": 0.083}, "each_glass_density_g_per_cm3": [3.797, 3.767, 3.859, 3.785, 3.919, 3.754, 3.717, 3.837, 3.753, 3.798, 3.929, 3.728, 3.744, 3.808, 3.796, 3.826], "neighbours": {"Al": {"O": {"number": 3.456, "distance_angstrom": 1.816}, "N": {"number": 0.798, "distance_angstrom": 1.886}}, "Si": {"O": {"number": 2.882, "distance_angstrom": 1.64}, "N": {"number": 1.123, "distance_angstrom": 1.722}}, "Ta": {"O": {"number": 3.419, "distance_angstrom": 2.006}, "N": {"number": 1.7, "distance_angstrom": 2.011}}}, "small_cells": {"asked": 6, "relaxed": 6, "with_hse06": 6, "whose_relaxation_ended_early": 0, "with_crystalline_order": 0}, "run_times": ["a learned potential's quench at 7 K/ps in LAMMPS, 4 melts to a run, 4 runs (400 to 402 atoms): 4,178 to 4,862 s each on 4 vCPUs (AMD EPYC).", "a learned potential's quench of 6 small cells in LAMMPS (84 atoms): 255 s on 4 vCPUs (AMD EPYC).", "r²SCAN relaxation, 6 runs (78 to 84 atoms): 41 to 93 s each on 16 vCPUs (Intel Xeon).", "r²SCAN single point, 6 runs (78 to 84 atoms): 8 to 22 s each on 16 vCPUs (AMD EPYC, Intel Xeon).", "HSE06 single point, 6 runs (78 to 84 atoms): 13 to 45 s each on 16 vCPUs (AMD EPYC, Intel Xeon)."]}